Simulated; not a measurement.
{"formula": "Ba2Zn2As2O", "space_group": "C2/m", "property": "lattice thermal conductivity", "of": {"temperature_K": 300}, "method": {"name": "the phonons' Boltzmann equation with three-phonon, four-phonon and isotope scattering, and wave-like tunnelling between branches, on forces from r²SCAN", "program": "The DFT code, phono3py 4.13 and FourPhonon 1.3, with our own scripts for the force constants", "known_error": "In our test of r²SCAN near 300 K on 44 crystals that are bonded in three dimensions, it lay typically 13% above single crystals' measured values and 50% above polycrystals', and one in ten was off by a factor of 2."}, "notes": ["The crystal is taken as perfectly ordered, and any mixing of its elements on one kind of site, as in a solid solution, would usually lower the conductivity, and greatly if their masses differ widely.", "The conductivity is a mean over directions, for the perfect lattice as it is at 0 K, whether or not that survives to this temperature.", "The force constants were fitted to the forces in 206 randomly displaced supercells, with Born charges found by perturbation theory with r²SCAN.", "The strongest bonds set the cubic forces' share, which says little of a loosely held atom.", "The carriers' medians are weighted by the heat that each mode carries, and that of the free path needn't be the product of the other two. These medians follow whichever modes still carry the heat, so more scattering can raise them.", "Branches are counted from the lowest at each wavevector.", "The phonons' mesh has 1,530 wavevectors, and a listed mode's share of the heat is that of all its equivalent wavevectors together. The modes nearest Γ also stand for the longer waves that the mesh misses, so their shares, and those of the lowest frequencies, depend on the mesh.", "Tunnelling between branches is in the conductivity, and is left out of the shares of the heat and of the medians.", "Wavevectors q are in the reciprocal axes of the conventional cell.", "The remaining notes are on the crystal's structure and ground state.", "The gap of an oxide of Zn, Cd, In or tetravalent Sn in r²SCAN is often half the real one."], "caution": "Some of these results are doubtful; see the notes after them.", "values": {"conductivity_W_per_m_K": 2.4, "conductivity_by_axis_W_per_m_K": {"a": 2.6, "b": 3.0, "c": 2.0}, "principal_conductivities_W_per_m_K": [1.7, 2.6, 3.0], "isotopically_pure_conductivity_W_per_m_K": 2.4, "conductivity_in_100_nm_grains_W_per_m_K": 1.8, "conductivity_by_axis_within_one_100_nm_grain_W_per_m_K": {"a": 1.8, "b": 2.3, "c": 1.4}, "frequency_below_which_heat_is_carried_in_100_nm_grains_cm-1": {"50%": 54, "90%": 117}, "percent_of_heat_by_the_lowest_three_branches_in_100_nm_grains": 66, "lattice_thermal_diffusivity_mm2_per_s": 1.4, "isochoric_heat_capacity_MJ_per_m3_K": 1.73, "heat_carriers": {"median_free_path_nm": 23, "median_speed_km_per_s": 2.1, "median_lifetime_ps": 9.6, "percent_of_heat_capacity_that_carries_half_the_heat": 1.1}, "frequency_below_which_heat_is_carried_cm-1": {"50%": 46, "90%": 104}, "percent_of_heat_by_frequency_cm-1": {"0 to 20": 12, "20 to 40": 32, "40 to 60": 25, "60 to 80": 13, "80 to 100": 8, "100 to 120": 4, "120 to 140": 1, "140 to 160": 1, "over 160": 4}, "percent_of_heat_by_branch": {"1": 20, "2": 28, "3": 27, "4": 4, "5": 5, "6": 2, "7 to 21": 14}, "modes_that_carry_the_most_heat": [{"branch": 3, "at": "q = (0, 1/17, 0)", "equivalent_wavevectors": 2, "frequency_cm-1": 22, "speed_km_per_s": 4.5, "lifetime_ps": 59, "percent_of_heat": 2.8}, {"branch": 3, "at": "q = (1/5, 0, −1/9)", "equivalent_wavevectors": 2, "frequency_cm-1": 25, "speed_km_per_s": 4.2, "lifetime_ps": 46, "percent_of_heat": 2.3}, {"branch": 3, "at": "q = (1/5, 0, 0)", "equivalent_wavevectors": 2, "frequency_cm-1": 28, "speed_km_per_s": 4.2, "lifetime_ps": 42, "percent_of_heat": 2.1}, {"branch": 2, "at": "q = (1/5, 1/17, −1/9)", "equivalent_wavevectors": 4, "frequency_cm-1": 22, "speed_km_per_s": 2.8, "lifetime_ps": 50, "percent_of_heat": 1.8}, {"branch": 1, "at": "q = (0, 1/17, 1/9)", "equivalent_wavevectors": 4, "frequency_cm-1": 16, "speed_km_per_s": 2.0, "lifetime_ps": 89, "percent_of_heat": 1.7}, {"branch": 2, "at": "q = (0, 0, 1/9)", "equivalent_wavevectors": 2, "frequency_cm-1": 14, "speed_km_per_s": 2.4, "lifetime_ps": 100, "percent_of_heat": 1.7}, {"branch": 3, "at": "q = (1/5, 1/17, −1/9)", "equivalent_wavevectors": 4, "frequency_cm-1": 30, "speed_km_per_s": 3.9, "lifetime_ps": 24, "percent_of_heat": 1.6}, {"branch": 3, "at": "q = (0, 0, 1/9)", "equivalent_wavevectors": 2, "frequency_cm-1": 21, "speed_km_per_s": 3.5, "lifetime_ps": 44, "percent_of_heat": 1.6}], "heat_capacity_weighted_anharmonic_linewidth_percent_of_frequency": 2.7, "cubic_forces_at_classical_thermal_displacements_percent_of_harmonic": 23, "four_phonon_percent_of_heat_carrying_phonons_scattering": 10, "tunnelling_percent_of_conductivity": 5}, "structure": {"cell": {"a": 12.228, "b": 4.127, "c": 7.495, "beta": 122.56}, "sites": [["Ba", "4i", 0.4558, 0, 0.7148], ["Zn", "4i", 0.1906, 0, 0.081], ["As", "4i", 0.1907, 0, 0.7293], ["O", "2a", 0, 0, 0]], "relaxed_in": "r²SCAN", "starting_structure": "a calculated one, made by putting other elements into a structure from the Materials Project or the Crystallography Open Database and relaxing it with the learned potential PET-OMat"}, "ground_state": {"method": "r²SCAN", "program": "dft", "energy_above_hull_meV_per_atom": 0, "magnetic_order": "none"}, "notes_on_the_results": {"notes": ["The direction of the lowest principal value lies 2° from the normal to a and b.", "The conductivity would be 13% higher without four-phonon scattering, and 1% lower in the relaxation-time approximation.", "Our own correction for the longest sound waves, which phono3py's mesh samples poorly, gives 11% of the conductivity.", "The grains' walls are taken to scatter every phonon. The conductivity in grains includes 0.12 W/(m K) of tunnelling, which was calculated again with the walls' scattering added to the modes' widths. The values by axis within one grain include tunnelling.", "Tunnelling isn't calculated again for the mean values without four-phonon scattering and with one isotope of each element, but is held at 0.12 W/(m K).", "By the fitted force constants, the lowest optical mode at Γ is 58 cm⁻¹, moving the atoms mostly along b, with 99% of its kinetic energy on Ba; and the lowest mode of the waves that double the cell, at q = (0, 0, 1/2), is 38 cm⁻¹, moving the atoms mostly along b, with 60% of its kinetic energy on Ba, 20% on Zn and 18% on As. Under 40 cm⁻¹ the fit can be off by tens of cm⁻¹, and can hide a weak instability. A mode can be low because its atoms are heavy, so these shares needn't show which atom is held most loosely.", "A separate calculation of its harmonic spectrum, by frozen waves, found no imaginary mode at its own wavevectors."]}, "run_times": {"this_property": ["Drawing of randomly displaced supercells: 2 s on 4 vCPUs (AMD EPYC).", "r²SCAN single point, 184 runs: from 11 s (21 atoms, 12 k-points) to 30 s (28 atoms, 12 k-points) on 4 vCPUs (AMD EPYC), summing to 64 min.", "r²SCAN single point, 26 runs: from 8 s (35 atoms, 12 k-points) to 14 s (35 atoms, 18 k-points) on 16 vCPUs (AMD EPYC), summing to 4.5 min.", "r²SCAN DFPT permittivity and Born charges with their ground state (7 atoms, 144 k-points, 735-point k-mesh for the density and further k-points of its own for the field's response): 98 s on 16 vCPUs (AMD EPYC).", "phono3py and FourPhonon, phonon Boltzmann transport with three-phonon scattering and randomly sampled four-phonon processes, after a fit of force constants to given forces (7 atoms, 1,530 three-phonon q-points): 4.8 min on 16 vCPUs (Intel Xeon).", "Together these used 7.2 vCPU-hours."]}}